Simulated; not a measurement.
{"film": "amorphous La₂O₃", "guest": "Na", "method": "Plane-wave PAW DFT in our DFT code, at Γ, in fixed periodic cells with one added atom of the guest. Many starts were proposed by a learned potential, and r²SCAN found every structure here, with a cutoff of 330 eV, coarse grids and a held total spin. Energies are single points at those structures, with a free spin and the program's search for lower electronic states, in r²SCAN, r²SCAN+rVV10 and PBEsol at 570 eV, and in HSE06 and DD-PBE0 at 510 eV. (The cutoffs are smooth, and the program's warnings quote their upper ends, 10% higher.) Another method may prefer another site, spin or path than r²SCAN's. DD-PBE0 is PBE0 with 1/ε∞ of exact exchange, here 0.24. A full shell with a wide gap was tested for a magnetic state only in r²SCAN. There is no spin–orbit coupling, and no thermal or zero-point term. A cell's highest filled and lowest empty Kohn–Sham levels are given where they lie at the guest, shifted for its images, which can put them outside the gap.", "cells": "The film is modelled by 6 periodic cells, with no surface, which were chosen from 9 for a low energy and a wide gap. First the learned potential PET-MAD-S 1.6 quenched them from the melt at a median rate of about 400 K/ps, with springs to keep hot anions from pairing. r²SCAN, in an earlier build of our DFT code, then aged each by keeping whichever of over 100 local disturbances lowered it, and r²SCAN+rVV10 relaxed it to zero stress. This record uses 2 of them. Cell 2 is left out, as its film partly crystallised during the searches.", "check_against_measurements": "We found no measured energy of solution or charge level to check these against. Ten ions' bonds in silica, two silicate glasses and As₂Se₃ were a mean of 3.7% from those in X-ray absorption, and mostly too long, which missed our mark of 3%. The measured ions have compensating charges nearby, which these lack, and six are in a glass of another composition.", "known_errors": "Cells scatter by a median 0.14 eV, and in 10 trials another seed's first search moved the stablest energy by a mean of 0.15 eV (each about 6% of a typical one), and at worst by 0.65 eV. In cells four times as large, 9 energies at charge +1 moved by a mean of 0.02 eV (about 1%), 16 at +2 by 0.10 eV (2%), and 10 at higher charges by 0.25 eV (5%), and at worst by 0.53 eV. About a tenth of charged sites have a potential that is centred away from the guest, and can be further off. VASP's r²SCAN, at the same structures, differed from 21 energies of solution by a mean of 0.04 eV (1.5%). A search twice as hard found a site over 0.1 eV lower for 16 of 81 charges, and ended that much higher for 3. Real films have rarer and deeper sites, and other defects, than a few small cells do, and their density may differ.", "film_alone": {"atoms_in_a_cell": {"La": 42, "O": 63}, "density_g_per_cm3": 6.2, "r²SCAN_permittivity_at_Γ_as_a_median_of_three_cells": {"static": 26.45, "optical": 4.24}, "gap_at_Γ_eV": {"r²SCAN": 3.77, "r²SCAN+rVV10": 3.68, "PBEsol": 3.3, "HSE06": 4.79, "DD-PBE0": 5.44}}, "definitions": "An energy of solution is that of moving one atom from its own crystal (bcc Na, relaxed in each semilocal method on a dense mesh), or from the vacuum, to the lowest site found in a cell. Any electrons go to or from the middle of that method's gap. A real contact sets another Fermi level, and each eV higher adds the charge × 1 eV, so a negative energy needn't mean that the metal dissolves. A charge is the whole cell's, and needn't be the guest's oxidation state. Its images are corrected by Kumagai and Oba's scheme. Charges from 0 to +1 were tried. A learned potential relaxed over 100 starts in a cell, in its voids and its bonds, and at each charge r²SCAN relaxed the lowest few and some others. The guest replaces no atom, so a slow reaction with the film could end lower. A charge has values only if r²SCAN leaves no loose electron, hole or spin in the film in at least half of the cells, though the film's own bonds may take up or give a pair of electrons. A level under 0 or over the gap lies in a band. Two of the film's atoms count as bonded up to 0.33 Å over their covalent radii's sum, unless both are Si, Ge, B or P and they share two or more N, O or C neighbours. A bond is listed as broken or made only if their distance also changes by over 0.5 Å, and a metal's contacts with metals, Si or Ge aren't listed.", "stablest_charge_at_mid-gap": {"r²SCAN": "+1", "r²SCAN+rVV10": "+1", "PBEsol": "+1", "HSE06": "+1", "DD-PBE0": "+1"}, "its_mean_energy_of_solution_eV": {"from_its_crystal": {"r²SCAN": -1.0, "r²SCAN+rVV10": -1.16, "PBEsol": -0.98}, "from_the_free_atom": {"r²SCAN": -2.08, "r²SCAN+rVV10": -2.29, "PBEsol": -2.13, "HSE06": -2.12, "DD-PBE0": -2.13}}, "references'_moments_μB": {"the_free_atom": 1.0}, "methods_agree_on": {"the_sign_from_its_crystal": true, "the_sign_from_the_free_atom": true}, "by_charge": {"+1": {"mean_from_its_crystal_eV": {"r²SCAN": -1.0, "r²SCAN+rVV10": -1.16, "PBEsol": -0.98}, "mean_from_the_free_atom_eV": {"r²SCAN": -2.08, "r²SCAN+rVV10": -2.29, "PBEsol": -2.13, "HSE06": -2.12, "DD-PBE0": -2.13}, "r²SCAN_lowest_sites": {"cell 1": {"from_its_crystal_eV": -0.8, "charge_correction_in_that_eV": 0.08, "film's_bonds_changed": {"broken": {"La–O": 21}, "made": {"La–O": 23}}, "neighbours_Å": "O 2.40, O 2.42, O 2.43, O 2.46, La 3.06", "guest's_Bader_charge_e": 0.86, "cell's_moment_μB": 0, "atoms_within_3.6_Å_of_the_guest_xyz": "O -1.79 0.20 -1.58; O -1.15 1.17 1.78; O 1.92 0.33 -1.46; O -1.01 -1.82 1.31; O 2.14 1.07 1.74; La 0.52 -0.37 3.00; La 0.32 1.91 -2.52; O 1.82 -1.98 1.77; La -2.69 -1.77 -0.34; La 3.23 -0.82 0.30; O -0.78 -2.96 -1.51; La -2.54 2.31 0.20; La 0.53 -3.53 0.35"}, "cell 3": {"from_its_crystal_eV": -1.2, "charge_correction_in_that_eV": 0.07, "film's_bonds_changed": "none", "neighbours_Å": "O 2.21, O 2.33, O 2.34, O 2.87", "guest's_Bader_charge_e": 0.85, "cell's_moment_μB": 0, "atoms_within_3.6_Å_of_the_guest_xyz": "O 0.63 -1.81 1.09; O 1.79 1.49 0.03; O -1.51 1.65 -0.66; O -0.85 1.46 2.31; La 0.09 3.05 0.78; O -1.71 -1.95 -1.96; La -0.58 -1.04 3.02; O -2.61 -1.06 1.75; La 2.83 0.50 -1.83; La -2.24 0.33 -2.58; La -3.11 1.16 1.02"}}}}, "charges_with_no_value": {"0": "In r²SCAN an electron lies in the film, away from the guest, in most or all of the cells."}, "doubts": ["Some of these results are doubtful; see the notes after them."], "notes_on_the_results": {"doubts": ["At charge +1 in cell 1, the film ends 0.84 eV lower in r²SCAN once the guest is taken out again, and that gain isn't counted."]}, "run_times": ["the guest's starting places, by geometry alone, 2 runs: 5 s each on 4 vCPUs (AMD EPYC).", "relaxations with a learned potential, and not DFT, 8 runs (106 atoms): 6 to 15 s each on one shared H100.", "relaxations at each charge, in r²SCAN at the searches' cutoff, in our DFT code, 2 runs (106 atoms): 1,222 to 1,785 s each on 8 vCPUs (AMD EPYC).", "single points in r²SCAN, then r²SCAN+rVV10, then PBEsol, with the search for lower states, in our DFT code, 4 runs (105 to 106 atoms): 85 to 490 s each on 8 vCPUs (AMD EPYC, Intel Xeon).", "single points in HSE06, then DD-PBE0, with the search for lower states, in our DFT code, 3 runs (105 to 106 atoms): 14 to 15 s each on one H200.", "relaxations at each charge, in r²SCAN at the searches' cutoff, in our DFT code: 2 s on 4 vCPUs (AMD EPYC).", "relaxations of the film with the guest taken out, in r²SCAN at the searches' cutoff, in our DFT code, 2 runs (105 atoms): 125 to 252 s each on 4 vCPUs (AMD EPYC).", "single points in r²SCAN, with the search for lower states, in our DFT code (105 atoms): 315 s on 8 vCPUs (Intel Xeon).", "single points in HSE06, then DD-PBE0, with the search for lower states, in our DFT code (106 atoms): 17 s on one H100.", "the free atom in r²SCAN, in our DFT code (1 atoms): 24 s on 8 vCPUs (AMD EPYC).", "the free atom in r²SCAN+rVV10, in our DFT code (1 atoms): 30 s on 8 vCPUs (AMD EPYC).", "the free atom in PBEsol, in our DFT code (1 atoms): 10 s on 8 vCPUs (AMD EPYC).", "the free atom in HSE06, in our DFT code (1 atoms): 23 s on 8 vCPUs (AMD EPYC).", "the free atom in DD-PBE0, in our DFT code (1 atoms): 26 s on 8 vCPUs (AMD EPYC).", "the guest's own crystal, relaxed in r²SCAN, in our DFT code (1 atoms): 10 s on 8 vCPUs (AMD EPYC).", "the guest's own crystal, relaxed in r²SCAN+rVV10, in our DFT code (1 atoms): 10 s on 8 vCPUs (AMD EPYC).", "the guest's own crystal, relaxed in PBEsol, in our DFT code (1 atoms): 8 s on 8 vCPUs (AMD EPYC)."]}